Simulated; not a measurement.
{"formula": "Mg2NbIr5B2", "space_group": "P4/mbm", "property": "orbital make-up of the electronic states", "method": {"name": "r²SCAN, with Löwdin's projections of the states", "program": "our DFT code", "known_error": "In our tests on 61 crystals, our DFT code and VASP agreed within 0.05 eV on a centre and 1 point on a share nine times in ten, but another choice of orbitals often changes a share by 10 to 60% of itself, and typically moves a centre by 0.1 eV, or by 0.3 for an early metal's d and 0.7 for a metal's p."}, "notes": ["Our DFT code projects the states on free atoms' orbitals, made orthogonal by Löwdin's method, and our own script averages over energy, so counts and shares are approximate.", "A shell's centre is the mean energy of the middle 80% of its filled states, over all its element's atoms, and its marks are the means around their 10% and 90% points. Its count includes its share of the bonds, so a formally empty shell has one too.", "Energies are from the Fermi level, and states are counted down to −12 eV, or −17 for Nb 4d and B 2p. A shell may have gaps between its marks, so its centre is a mean and needn't be a level. Weight in a distant band can pull a mark far out, and the centre too.", "Densities of states are of both spins, and are converged to about 5%, except beside narrow peaks and in dips. Those at the Fermi level are averaged over about 0.1 eV, so beside a steep edge they take in its tail.", "The rest of the states lies in shells that aren't named, such as most elements' outer s, or in no orbital, as between the atoms. Most metals' empty p shells aren't projected on, so their neighbours' counts and shares take in part of that weight.", "These states are calculated without spin–orbit coupling, which would split Ir 5d."], "values": {"filled_shells": {"Nb 4d": {"electrons_per_atom": 4.2, "centre_eV": -3.65, "lower_mark_eV": -5.9, "upper_mark_eV": -0.9}, "Ir 5d": {"electrons_per_atom": 8.0, "centre_eV": -3.61, "lower_mark_eV": -6.5, "upper_mark_eV": -1.5}, "B 2p": {"electrons_per_atom": 2.7, "centre_eV": -5.54, "lower_mark_eV": -8.0, "upper_mark_eV": -1.6}}, "states_at_the_fermi_level_per_eV_per_atom": 0.28, "mean_states_per_eV_per_atom_in_ranges_from_the_fermi_level": {"−1.5 to 0 eV": 0.41, "−0.3 to 0 eV": 0.22, "0 to 0.3 eV": 0.25, "0 to 1.5 eV": 0.43}, "shares_at_the_fermi_level_percent": {"Nb 4d": 39, "Ir 5d": 38, "B 2p": 6, "the rest": 17}, "states_at_the_fermi_level_per_eV_per_atom_of_its_element": {"Nb 4d": 1.11, "Ir 5d": 0.22, "B 2p": 0.083}}, "structure": {"cell": {"a": 9.585, "c": 2.96}, "sites": [["Mg", "4g", 0.1774, 0.6774, 0], ["Nb", "2a", 0, 0, 0], ["Ir", "2c", 0, 0.5, 0.5], ["Ir", "8j", 0.0716, 0.2205, 0.5], ["B", "4g", 0.3792, 0.8792, 0]], "relaxed_in": "r²SCAN", "starting_structure": "a calculated one from the Alexandria database"}, "ground_state": {"method": "r²SCAN", "program": "our DFT code", "energy_above_hull_meV_per_atom": 62, "magnetic_order": "none"}, "notes_on_the_results": {"notes": ["Within 1.5 eV of the Fermi level the density of states, per eV and atom and averaged over about 0.1 eV, is highest (0.87) at the lower end of that range. Within 1.5 eV of the Fermi level it is lowest (0.19) at +0.35 eV."]}, "run_times": {"this_property": ["Our DFT code, r²SCAN single point with density of states (20 atoms, 192 k-points, 1,078-point k-mesh for the density of states): 52 s on 16 vCPUs (Intel Xeon)."]}}